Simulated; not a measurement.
{"material": "P-62m Pd₂Si(10-10) on C2/m CoGe(110)", "family": "joints between two conductors", "design": {"substrate": "CoGe", "film": "Pd2Si", "fit": 1}, "method": "One abrupt interface between two stoichiometric slabs in vacuum, at 0 K, with the film strained to the substrate. Indices are on the axes of each space group's standard setting. Each crystal was relaxed beforehand in r²SCAN+rVV10 in VASP. The learned potential PET-MAD ranked its faces and endings, and with D3 chose the arrangement, and but for magnetic metals and some other magnets set the film's thinning and inner displacements and each slab's far face, which DFT holds as they are. r²SCAN+rVV10 in our DFT code (PAW, 480 eV, dipole correction) relaxed up to 6 Å on each side of the interface, and the same atoms of each slab alone, for up to three pairs of endings. The values are those of the pair with the highest work of separation less the cost of its two cuts, which is the potential's less what the bare slabs gain in DFT.", "check_against_measurements": {"summary": "The works were compared with published values for 30 pairs. The 6 pairs of solid elements, whose values rest on estimated surface energies, were 0.27 J/m² off (root mean square), but the 24 of a metal on a carbide, nitride or boride, mostly measured as liquid drops and then raised by 28% (the median by which the solid metals' calculated surface energies exceed their liquids' measured surface tensions), were 1.3 J/m² too high on average, and their differences hardly beat predicting none (1.15 against 1.26 J/m²). The work functions of 41 faces, nearly all of elements, were 0.31 eV off, and 0.11 eV too low on average. Works between other compounds, and the distance, are unchecked. About a fifth of the library was added after this comparison: most of its magnets, ordered alloys and semimetals, every crystal of over 24 atoms, and those with Pr, Nd or a noble gas.", "properties": {"work of separation": {"bar": "missed, with an error in a change of 1.18 J/m², against a bar of 0.45 and 1.44 for predicting no change", "least_change_taken_as_resolved": "1.45 J/m²"}, "contact potential": {"bar": "missed, with an error in a change of 0.41 eV, against a bar of 0.30 and 0.82 for predicting no change", "least_change_taken_as_resolved": "0.45 eV"}}}, "warnings": ["Nothing tests how far the two crystals would react in time, or whether this interface could be grown. Other faces, endings or oxygen contents can give very different values."], "substrate": {"formula": "CoGe", "space_group": "C2/m", "lattice_lengths_A": [11.555, 3.704, 4.861], "face": "(110)", "cells_in_the_ending": 1, "outer_planes_before_relaxing": "CoGe, Co₂ at 0.7 Å, CoGe at 1.4 Å, Ge at 2.2 Å", "on_the_relaxed_bare_face": "each element's outermost atom lies at a depth of 0.0 Å for Ge and 0.1 Å for Co", "bare_work_function_eV": 4.89}, "film": {"formula": "Pd2Si", "space_group": "P-62m", "lattice_lengths_A": [6.466, 6.466, 3.492], "face": "(10-10)", "cells_in_the_ending": 1, "outer_planes_before_relaxing": "Pd, Si at 0.3 Å, Pd at 0.7 Å, Pd₂Si at 2.2 Å", "on_the_relaxed_bare_face": "each element's outermost atom lies at a depth of 0.0 Å for Pd and 0.2 Å for Si", "note": "The lattice lengths are the unstrained crystal's, and the bare levels the strained film's.", "bare_work_function_eV": 4.82}, "fit": "4 cells of Pd₂Si(10-10) on 3 of CoGe(110), with [1-213] along [1-12], in 87.4 Å² and 204 atoms; the film is strained by −0.5% and −2.8% in the plane and +2.4% along its normal", "values": {"work_of_separation_J_per_m2": 3.21, "shortest_distance_across_A": 2.26, "contact_potential_eV": -0.07}, "standard_errors": {"work_of_separation_J_per_m2": 0.05, "contact_potential_eV": 0.05, "shortest_distance_across_A": 0.01}, "definitions": {"work_of_separation_J_per_m2": "The energy to part the interface into two relaxed slabs, with the film still strained.", "shortest_distance_across_A": "The shortest distance between an atom of the substrate and one of the film.", "contact_potential_eV": "The film's work function less the substrate's, on the bare faces that join.", "standard_errors": "Rough allowances for tied endings, a field in a slab, charge in r²SCAN's bands or a semimetal's gap on the k-mesh. They aren't statistical, and leave out the method's own error."}, "search": ["the learned potential PET-MAD, with D3's dispersion, relaxed 126 placings of 9 pairs of endings, and has a work of separation of 3.41 J/m² for this one", "CoGe ends, before relaxing and in one cell of its face, in CoGe, Co₂ at 0.7 Å, CoGe at 1.4 Å, Ge at 2.2 Å", "Pd₂Si ends, before relaxing and in one cell of its face, in Pd, Si at 0.3 Å, Pd at 0.7 Å, Pd₂Si at 2.2 Å"], "other_endings": ["in the same DFT with Pd₂Si ending in Pd, Si at 0.4 Å, Pd at 0.7 Å, Pd at 1.9 Å, which ranks 0.01 J/m² behind: contact potential −0.18 eV and work of separation 3.30 J/m², with a bare work function of 4.71 eV for Pd₂Si and Si–Co nearest across (its joined cell's furthest atom, of Si, moved 0.61 Å)", "in the same DFT with Pd₂Si ending in Pd₂Si, Pd at 1.5 Å, Si at 1.9 Å, Pd at 2.2 Å, which ranks 0.12 J/m² behind: contact potential −0.18 eV and work of separation 3.21 J/m², with a bare work function of 4.71 eV for Pd₂Si and Si–Co nearest across (its joined cell's furthest atom, of Si, moved 0.62 Å)", "another pair of endings ties with the first, in this ranking or in the potential's alone, so its values could have come first"], "bonding": "shortest distance across 2.26 Å (Si–Co, the film's atom first); contacts within 1.17 times their covalent radii and 0.7 Å of both atoms' shortest: Si–Co 9.2 per nm² at 2.26–2.54 Å, Pd–Ge 9.2 per nm² at 2.47–3.00 Å, Si–Ge 2.3 per nm² at 2.51–2.64 Å, Pd–Co 22.9 per nm² at 2.53–2.92 Å", "structure": {"cell_A": [[3.9, 5.99, 0.0], [-10.683, 5.99, 0.0], [0.0, 0.0, 43.2]], "symbols": "Ge Ge Co Ge Co Co Ge Co Ge Ge Co Ge Co Co Ge Co Ge Ge Co Ge Co Co Ge Co Ge Ge Co Ge Co Co Ge Co Ge Ge Co Ge Co Co Ge Co Ge Ge Co Ge Co Co Ge Co Ge Ge Co Ge Co Co Ge Co Ge Ge Co Ge Co Co Ge Co Ge Ge Co Ge Co Co Ge Co Ge Ge Co Ge Co Co Ge Co Ge Ge Co Ge Co Co Ge Co Ge Ge Co Ge Co Co Ge Co Pd Si Pd Pd Pd Si Pd Si Pd Pd Si Pd Pd Pd Si Pd Si Pd Pd Si Pd Pd Pd Si Pd Si Pd Pd Si Pd Pd Pd Si Pd Si Pd Pd Si Pd Pd Pd Si Pd Si Pd Pd Si Pd Pd Pd Si Pd Si Pd Pd Si Pd Pd Pd Si Pd Si Pd Pd Si Pd Pd Pd Si Pd Si Pd Pd Si Pd Pd Pd Si Pd Si Pd Pd Si Pd Pd Pd Si Pd Si Pd Pd Si Pd Pd Pd Si Pd Si Pd Pd Si Pd Pd Pd Si Pd Si Pd", "substrate_atoms": 96, "positions_from_the_learned_potential_A": [[-5.57, 8.84, 6.5], [-3.57, 6.92, 7.05], [-5.5, 10.77, 7.9], [-6.99, 4.61, 8.05], [-1.94, 8.54, 8.46], [-4.32, 8.6, 8.52], [-5.53, 6.62, 9.22], [-3.09, 6.48, 9.34], [-5.57, 9.84, 10.06], [-3.14, 8.42, 10.55], [-9.49, 5.82, 11.37], [-7.06, 5.69, 11.46], [-5.82, 3.7, 12.08], [-4.35, 9.69, 12.08], [-5.55, 7.7, 12.72], [-3.13, 7.56, 12.77], [-5.55, 11.02, 13.59], [-3.16, 9.51, 14.08], [-4.62, 6.98, 14.91], [-2.2, 6.86, 14.93], [-5.82, 4.83, 15.57], [-8.25, 4.85, 15.61], [-5.56, 8.83, 16.21], [-3.11, 8.72, 16.29], [-4.62, 6.09, 17.1], [-7.1, 4.73, 17.61], [-4.66, 8.05, 18.31], [-2.2, 7.87, 18.35], [-5.85, 5.95, 19.07], [-3.44, 6.03, 19.15], [-5.6, 9.87, 19.32], [-3.09, 9.63, 19.66], [0.25, 2.85, 6.5], [-8.43, 6.92, 7.05], [0.32, 4.78, 7.9], [2.74, 4.61, 8.05], [-6.8, 8.54, 8.46], [1.5, 2.61, 8.52], [0.29, 0.63, 9.22], [-7.95, 6.48, 9.34], [0.25, 3.84, 10.06], [-8.0, 8.42, 10.55], [0.24, 5.82, 11.37], [2.66, 5.69, 11.46], [-6.78, 9.69, 12.08], [1.47, 3.7, 12.08], [0.27, 1.71, 12.72], [-7.99, 7.56, 12.77], [0.27, 5.03, 13.59], [-8.02, 9.51, 14.08], [-9.5, 6.97, 14.91], [-7.06, 6.83, 14.94], [-6.78, 10.82, 15.57], [1.46, 4.85, 15.56], [0.29, 2.85, 16.21], [-8.0, 8.68, 16.3], [-9.4, 6.13, 17.15], [2.66, 4.72, 17.52], [1.23, 2.01, 18.49], [-7.12, 7.82, 18.51], [3.87, 5.96, 19.06], [-8.25, 5.87, 19.65], [0.32, 3.98, 19.29], [-8.01, 9.8, 19.62], [-4.61, 2.85, 6.5], [1.29, 6.92, 7.05], [-4.54, 4.78, 7.9], [-2.12, 4.61, 8.05], [-0.98, 2.55, 8.46], [-3.36, 2.61, 8.52], [-0.67, 6.62, 9.22], [1.77, 6.48, 9.34], [-4.61, 3.84, 10.06], [-2.18, 2.43, 10.55], [-4.63, 5.82, 11.37], [-2.2, 5.69, 11.46], [-0.96, 3.7, 12.08], [-3.39, 3.7, 12.08], [-0.69, 7.7, 12.72], [-2.17, 1.57, 12.77], [-4.59, 5.03, 13.59], [-2.19, 3.52, 14.08], [0.26, 7.0, 14.91], [-1.24, 0.86, 14.95], [-0.96, 4.88, 15.58], [-3.39, 4.85, 15.57], [-4.56, 2.86, 16.25], [-2.14, 2.78, 16.35], [0.25, 6.15, 17.12], [-2.15, 4.9, 17.56], [0.17, 8.05, 18.45], [-1.24, 1.84, 18.32], [-0.97, 6.03, 19.41], [1.45, 5.98, 19.07], [-4.61, 3.95, 19.52], [-2.08, 3.68, 19.46], [-1.5, 1.75, 36.7], [-9.92, 7.02, 36.43], [-7.81, 8.12, 36.22], [0.51, 2.83, 34.71], [3.29, 6.27, 34.52], [-8.01, 9.96, 34.69], [-7.91, 8.07, 33.12], [-9.97, 6.99, 32.69], [-1.84, 1.57, 32.34], [1.0, 3.1, 31.15], [1.8, 5.49, 30.83], [-0.02, 0.6, 30.44], [-2.33, 1.33, 28.91], [-8.49, 7.78, 28.91], [-0.14, 2.48, 28.91], [-0.02, 0.59, 27.38], [-7.18, 8.49, 27.0], [1.01, 3.1, 26.67], [-1.92, 1.52, 25.56], [0.66, 1.12, 25.13], [-7.95, 8.19, 24.7], [0.67, 2.68, 22.79], [3.2, 6.38, 23.37], [-7.92, 9.95, 23.02], [-7.53, 7.98, 21.46], [-9.71, 7.29, 20.73], [-1.41, 1.55, 20.99], [-6.58, 10.73, 36.7], [-4.32, 10.02, 36.43], [-6.12, 5.13, 36.22], [-8.47, 5.83, 34.71], [-5.7, 9.26, 34.52], [-6.32, 6.97, 34.69], [-6.22, 5.08, 33.12], [-4.37, 9.99, 32.69], [-6.92, 10.56, 32.34], [-7.98, 6.09, 31.15], [-7.18, 8.49, 30.83], [-5.1, 9.58, 30.44], [-7.42, 10.31, 28.91], [-6.8, 4.78, 28.91], [-9.13, 5.48, 28.91], [-5.1, 9.58, 27.38], [-5.49, 5.49, 27.0], [-7.98, 6.09, 26.67], [-6.8, 10.62, 25.41], [-4.34, 9.95, 25.16], [-6.16, 4.98, 24.68], [-8.52, 5.85, 23.38], [-5.54, 9.18, 23.28], [-6.37, 6.97, 23.31], [-6.06, 5.33, 21.61], [-4.21, 10.21, 21.52], [-6.48, 10.95, 21.38], [-4.89, 7.74, 36.7], [-2.63, 7.02, 36.43], [-0.52, 8.12, 36.22], [-2.88, 8.82, 34.71], [-4.0, 6.27, 34.52], [-4.62, 3.97, 34.69], [-0.62, 8.07, 33.12], [-2.68, 6.99, 32.69], [-5.23, 7.57, 32.34], [-2.39, 9.09, 31.15], [-5.49, 5.49, 30.83], [-3.41, 6.59, 30.44], [-5.72, 7.32, 28.91], [-1.2, 7.78, 28.91], [-3.53, 8.47, 28.91], [-3.41, 6.59, 27.38], [-3.79, 2.5, 27.0], [-2.39, 9.09, 26.67], [-5.31, 7.54, 25.55], [-2.7, 7.08, 25.13], [-0.63, 8.12, 24.7], [-2.65, 8.78, 22.81], [-4.05, 6.46, 23.34], [-4.51, 4.01, 23.2], [-0.27, 8.02, 21.31], [-2.42, 7.03, 21.03], [-4.68, 7.78, 20.91], [-3.19, 4.74, 36.7], [-0.93, 4.03, 36.43], [1.17, 5.13, 36.22], [-1.18, 5.83, 34.71], [-2.3, 3.27, 34.52], [0.97, 6.97, 34.69], [1.07, 5.08, 33.12], [-0.98, 4.0, 32.69], [-3.53, 4.57, 32.34], [-0.69, 6.09, 31.15], [-3.79, 2.5, 30.83], [-1.71, 3.59, 30.44], [-4.03, 4.32, 28.91], [0.5, 4.78, 28.91], [-1.83, 5.48, 28.91], [-1.71, 3.59, 27.38], [1.8, 5.49, 27.0], [-0.69, 6.09, 26.67], [-3.42, 4.62, 25.41], [-0.94, 3.97, 25.16], [1.12, 4.94, 24.62], [-1.23, 5.85, 23.17], [-2.18, 3.14, 23.33], [0.91, 6.92, 23.18], [1.13, 5.14, 21.56], [-0.98, 3.99, 21.44], [-3.23, 4.81, 21.42]], "relaxed_positions_A": [[-5.57, 8.84, 6.5], [-3.57, 6.92, 7.05], [-5.5, 10.77, 7.9], [-6.99, 4.61, 8.05], [-1.94, 8.54, 8.46], [-4.32, 8.6, 8.52], [-5.53, 6.62, 9.22], [-3.09, 6.48, 9.34], [-5.57, 9.84, 10.06], [-3.14, 8.42, 10.55], [-9.49, 5.82, 11.37], [-7.06, 5.69, 11.46], [-5.82, 3.7, 12.08], [-4.35, 9.69, 12.08], [-5.55, 7.7, 12.72], [-3.13, 7.56, 12.77], [-5.55, 11.02, 13.59], [-3.16, 9.51, 14.08], [-4.62, 6.97, 14.92], [-2.19, 6.84, 14.92], [-5.82, 4.83, 15.59], [-8.25, 4.83, 15.62], [-5.56, 8.82, 16.21], [-3.09, 8.71, 16.27], [-4.62, 6.1, 17.12], [-7.11, 4.69, 17.64], [-4.64, 8.08, 18.31], [-2.2, 7.88, 18.35], [-5.86, 5.95, 19.08], [-3.43, 6.04, 19.15], [-5.62, 9.86, 19.35], [-3.06, 9.63, 19.71], [0.25, 2.85, 6.5], [-8.43, 6.92, 7.05], [0.32, 4.78, 7.9], [2.74, 4.61, 8.05], [-6.8, 8.54, 8.46], [1.5, 2.61, 8.52], [0.29, 0.63, 9.22], [-7.95, 6.48, 9.34], [0.25, 3.84, 10.06], [-8.0, 8.42, 10.55], [0.24, 5.82, 11.37], [2.66, 5.69, 11.46], [-6.78, 9.69, 12.08], [1.47, 3.7, 12.08], [0.27, 1.71, 12.72], [-7.99, 7.56, 12.77], [0.27, 5.03, 13.59], [-8.02, 9.51, 14.08], [-9.48, 6.96, 14.93], [-7.06, 6.82, 14.93], [-6.78, 10.83, 15.59], [1.46, 4.84, 15.59], [0.29, 2.84, 16.2], [-7.99, 8.69, 16.3], [-9.39, 6.12, 17.18], [2.65, 4.71, 17.56], [1.22, 2.03, 18.48], [-7.12, 7.83, 18.51], [3.85, 5.97, 19.08], [-8.27, 5.88, 19.62], [0.31, 3.97, 19.34], [-8.03, 9.79, 19.65], [-4.61, 2.85, 6.5], [1.29, 6.92, 7.05], [-4.54, 4.78, 7.9], [-2.12, 4.61, 8.05], [-0.98, 2.55, 8.46], [-3.36, 2.61, 8.52], [-0.67, 6.62, 9.22], [1.77, 6.48, 9.34], [-4.61, 3.84, 10.06], [-2.18, 2.43, 10.55], [-4.63, 5.82, 11.37], [-2.2, 5.69, 11.46], [-0.96, 3.7, 12.08], [-3.39, 3.7, 12.08], [-0.69, 7.7, 12.72], [-2.17, 1.57, 12.77], [-4.59, 5.03, 13.59], [-2.19, 3.52, 14.08], [0.27, 6.99, 14.91], [-1.23, 0.85, 14.95], [-0.96, 4.87, 15.59], [-3.39, 4.84, 15.6], [-4.56, 2.84, 16.24], [-2.16, 2.77, 16.33], [0.24, 6.17, 17.13], [-2.14, 4.86, 17.6], [0.17, 8.04, 18.49], [-1.26, 1.85, 18.3], [-0.97, 6.02, 19.44], [1.43, 5.98, 19.11], [-4.61, 3.96, 19.53], [-2.08, 3.66, 19.51], [-1.51, 1.77, 36.77], [-9.93, 7.04, 36.5], [-7.83, 8.14, 36.29], [0.5, 2.85, 34.78], [3.28, 6.29, 34.59], [-8.03, 9.98, 34.76], [-7.93, 8.09, 33.19], [-9.99, 7.01, 32.76], [-1.85, 1.6, 32.41], [0.99, 3.12, 31.22], [1.79, 5.51, 30.89], [-0.03, 0.62, 30.51], [-2.35, 1.35, 28.98], [-8.51, 7.8, 28.98], [-0.16, 2.5, 28.98], [-0.03, 0.62, 27.45], [-7.2, 8.51, 27.07], [0.99, 3.12, 26.74], [-1.97, 1.52, 25.62], [0.64, 1.11, 25.2], [-7.98, 8.2, 24.75], [0.68, 2.68, 22.76], [3.19, 6.4, 23.41], [-7.93, 9.97, 23.06], [-7.52, 7.96, 21.48], [-9.69, 7.32, 20.71], [-1.38, 1.57, 20.99], [-6.6, 10.75, 36.77], [-4.34, 10.04, 36.5], [-6.13, 5.15, 36.29], [-8.49, 5.85, 34.78], [-5.71, 9.29, 34.59], [-6.34, 6.99, 34.76], [-6.23, 5.1, 33.19], [-4.39, 10.01, 32.76], [-6.94, 10.58, 32.41], [-8.0, 6.11, 31.22], [-7.2, 8.51, 30.89], [-5.12, 9.6, 30.51], [-7.43, 10.33, 28.98], [-6.81, 4.8, 28.98], [-9.14, 5.5, 28.98], [-5.12, 9.6, 27.45], [-5.51, 5.51, 27.07], [-8.0, 6.11, 26.74], [-6.87, 10.62, 25.47], [-4.4, 10.0, 25.23], [-6.19, 4.99, 24.73], [-8.54, 5.85, 23.44], [-5.55, 9.2, 23.31], [-6.38, 6.99, 23.37], [-6.08, 5.39, 21.63], [-4.22, 10.24, 21.56], [-6.5, 10.97, 21.39], [-4.9, 7.76, 36.77], [-2.64, 7.04, 36.5], [-0.54, 8.14, 36.29], [-2.89, 8.84, 34.78], [-4.02, 6.29, 34.59], [-4.64, 3.99, 34.76], [-0.64, 8.09, 33.19], [-2.7, 7.01, 32.76], [-5.25, 7.59, 32.41], [-2.4, 9.11, 31.22], [-5.51, 5.51, 30.89], [-3.42, 6.61, 30.51], [-5.74, 7.34, 28.98], [-1.22, 7.8, 28.98], [-3.55, 8.49, 28.98], [-3.42, 6.61, 27.45], [-3.81, 2.52, 27.07], [-2.4, 9.11, 26.74], [-5.34, 7.56, 25.6], [-2.73, 7.08, 25.2], [-0.67, 8.15, 24.75], [-2.63, 8.79, 22.77], [-4.04, 6.49, 23.38], [-4.53, 4.04, 23.24], [-0.24, 7.98, 21.33], [-2.41, 7.02, 21.06], [-4.66, 7.81, 20.93], [-3.21, 4.76, 36.77], [-0.95, 4.05, 36.5], [1.16, 5.15, 36.29], [-1.2, 5.85, 34.78], [-2.32, 3.3, 34.59], [0.96, 6.99, 34.76], [1.06, 5.1, 33.19], [-1.0, 4.02, 32.76], [-3.55, 4.59, 32.41], [-0.71, 6.11, 31.22], [-3.81, 2.52, 30.89], [-1.73, 3.61, 30.51], [-4.04, 4.34, 28.98], [0.48, 4.8, 28.98], [-1.85, 5.5, 28.98], [-1.73, 3.61, 27.45], [1.79, 5.51, 27.07], [-0.71, 6.11, 26.74], [-3.47, 4.62, 25.47], [-0.99, 3.98, 25.23], [1.07, 4.95, 24.66], [-1.24, 5.87, 23.23], [-2.17, 3.16, 23.36], [0.89, 6.95, 23.27], [1.13, 5.19, 21.6], [-0.99, 4.05, 21.49], [-3.26, 4.8, 21.43]], "largest_force_eV_per_A": 0.018}, "run_times": ["structure search with the learned potential PET-MAD and D3 (204 atoms): 809 s on 16 vCPUs (AMD EPYC).", "r²SCAN+rVV10 relaxation of a slab in our DFT code, 7 runs (96 to 204 atoms): 48 to 785 s each on 16 vCPUs (AMD EPYC).", "r²SCAN+rVV10 single point of a slab in our DFT code, 3 runs (204 atoms): 582 to 1,152 s each on 60 vCPUs (AMD EPYC, Intel Xeon).", "r²SCAN+rVV10 single point of a slab in our DFT code, 4 runs (96 to 108 atoms): 146 to 311 s each on 16 vCPUs (AMD EPYC)."]}